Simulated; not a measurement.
{"material": "amorphous B₄₉C₂₄H₁₇N₁₀ at 2.634 g/cm³", "family": "covalent amorphous films", "design": {"base": "B", "second": "H", "second_percent": 17, "third": "C", "third_percent": 24, "fourth": "N", "fourth_percent": 10, "packing": 98}, "nominal_atomic_percent": {"B": 49.0, "C": 24.0, "H": 17.0, "N": 10.0}, "method": "One cell of this glass, which learned potentials quenched from the melt and DFT then relaxed. One cell's values scatter about the glass's. Springs hindered gas molecules from forming while it was hot, and where there is Si they also hinder any O from bonding to C or H. The density is an input. So fast a quench leaves far more dangling bonds than a real film has, and the composition may really crystallise or unmix. VASP then calculated the cells in r²SCAN+rVV10 at one k-point, without spin. A cell counts as relaxed if no force is over 0.15 eV/Å. A learned potential proposes how the ions follow a strain or a field, and directions in which it slides are pinned. That can leave one cell's modulus a fifth too high. The moduli are Voigt's averages, an upper bound. Neighbours are counted within 0.4 Å of the sum of their covalent radii but not across four-membered rings, and their means are over the atoms other than hydrogen. The mean bond length averages each kind of bond's median, and leaves out bonds to hydrogen. The formation energy is from the elements' crystals and molecules, whose runs had their own cutoff and k-meshes, with no correction. The electrons' responses are plain r²SCAN's. The spectrum is of independent electrons on a finer mesh, with the empty bands raised by HSE06's shift. The index is at 633 nm, from ε∞ in a finite field, with that spectrum's dispersion. A defect's absorption can pull a cell's index below √ε∞.", "check_against_measurements": {"summary": "Against measurements on deposited films, at their measured densities, this method's mean error, and its root-mean-square error in a change, were: Young's modulus 15% high and 31% (9 cases, and 4 with no value); index 31% high and 76% (10 cases, and 7 with no value); dielectric constant κ 4% low and 23% (13 cases, and 1 with no value). Over amorphous materials of all sorts, they were 1% high and 2% for 50 bond lengths, and 1% high and 13% for 53 coordination numbers. The index did no better than predicting no change. No formation energy or thermal conductivity was compared.", "properties": {"Young's modulus": {"bar": "missed, with an error in a change of 31%, against a bar of 22% and 143% for predicting no change", "least_change_taken_as_resolved": "37%"}, "dielectric constant κ": {"bar": "missed, with an error in a change of 23%, against a bar of 15% and 40% for predicting no change", "least_change_taken_as_resolved": "27%"}, "mean bond length": {"bar": "missed, with an error in a change of 2.7% among films, against a bar of 2% and 22% for predicting no change", "least_change_taken_as_resolved": "4%"}, "mean coordination number": {"bar": "missed, with an error in a change of 13% (15% among films), against a bar of 10% and 69% for predicting no change", "least_change_taken_as_resolved": "17%"}}, "failed": {"refractive index": "an error in a change of 76%, against a bar of 3.5% and 18% for predicting no change"}}, "atoms_in_the_cell": {"B": 56, "C": 27, "H": 19, "N": 11}, "density_g_per_cm3": 2.634, "youngs_modulus_gpa": 355.814, "mean_coordination": 4.585, "mean_bond_length_angstrom": 1.643, "formation_energy_ev_per_atom": 0.13, "pressure_gpa": 19.73, "bulk_modulus_gpa": 246.774, "shear_modulus_gpa": 141.231, "failures": [], "structure_from_the_learned_potential": {"cubic_cell_side_angstrom": 8.859, "positions_angstrom": {"B": [[6.773, 1.442, 7.094], [0.521, 0.55, 7.816], [6.638, 0.083, 4.053], [0.998, 2.942, 4.063], [4.772, 0.123, 3.587], [5.351, 4.423, 6.59], [4.024, 2.16, 5.618], [5.276, 1.75, 6.681], [3.106, 7.839, 2.229], [7.5, 1.773, 1.213], [4.443, 2.414, 1.545], [1.2, 4.402, 7.831], [7.423, 2.288, 8.481], [6.18, 2.008, 2.207], [4.966, 6.286, 8.768], [5.649, 1.225, 0.833], [7.785, 5.791, 6.26], [3.922, 8.108, 5.369], [4.134, 0.583, 6.416], [2.542, 8.498, 4.177], [1.26, 1.998, 2.642], [5.093, 4.843, 4.761], [0.045, 2.86, 5.894], [4.581, 2.064, 4.003], [7.355, 8.169, 2.785], [6.663, 6.486, 1.64], [3.216, 4.031, 2.996], [0.831, 6.847, 3.178], [5.042, 5.195, 1.523], [2.995, 4.486, 0.554], [0.827, 4.045, 1.549], [7.194, 8.685, 7.289], [7.051, 4.461, 7.21], [6.557, 5.317, 0.016], [0.719, 1.14, 6.083], [7.851, 4.135, 5.79], [8.364, 1.873, 7.132], [6.203, 5.89, 7.21], [6.986, 3.377, 1.443], [7.196, 3.881, 3.131], [7.562, 5.628, 4.576], [2.746, 6.075, 4.709], [3.48, 0.781, 4.752], [5.857, 0.186, 6.452], [2.894, 6.348, 7.316], [8.106, 3.092, 4.33], [6.497, 6.706, 5.617], [3.335, 8.235, 8.529], [8.204, 1.459, 3.847], [8.534, 3.601, 7.375], [1.586, 1.239, 4.266], [2.715, 1.782, 8.463], [0.167, 4.396, 3.238], [1.501, 0.353, 1.046], [5.096, 3.239, 8.57], [3.882, 4.163, 7.68]], "C": [[0.478, 6.288, 6.285], [1.277, 1.478, 0.011], [4.798, 7.833, 8.812], [5.095, 5.995, 5.933], [2.344, 7.194, 3.474], [8.598, 1.401, 2.32], [3.025, 0.59, 7.495], [1.532, 2.452, 5.443], [0.217, 5.723, 3.999], [6.731, 8.217, 5.477], [8.151, 4.394, 1.779], [5.904, 1.334, 3.621], [3.621, 2.963, 0.217], [5.828, 4.117, 0.731], [1.73, 0.167, 6.896], [3.714, 6.655, 5.924], [7.761, 5.659, 1.03], [1.326, 5.971, 7.441], [2.715, 2.869, 6.115], [2.407, 7.982, 0.898], [5.289, 8.568, 1.152], [0.335, 0.139, 1.994], [1.615, 3.636, 2.844], [6.322, 5.007, 3.746], [5.827, 1.954, 8.243], [1.19, 5.617, 5.135], [8.807, 7.845, 2.568]], "H": [[3.226, 4.178, 5.035], [5.471, 3.761, 5.481], [1.008, 6.46, 8.348], [0.232, 8.455, 4.561], [0.692, 2.248, 0.456], [3.11, 5.883, 2.043], [8.594, 6.227, 0.661], [7.269, 8.207, 0.715], [8.617, 7.37, 8.05], [5.162, 6.61, 3.066], [1.8, 8.09, 6.369], [2.21, 1.499, 2.078], [1.678, 7.188, 0.765], [0.424, 7.345, 6.052], [4.917, 7.951, 4.461], [5.441, 8.185, 7.98], [2.805, 7.45, 7.784], [7.797, 8.298, 5.693], [1.324, 4.601, 5.465]], "N": [[1.55, 4.398, 0.432], [0.247, 0.596, 4.738], [5.779, 5.894, 2.682], [3.709, 5.506, 8.315], [3.608, 4.761, 4.293], [2.577, 3.729, 7.078], [6.62, 7.96, 1.489], [3.575, 4.999, 1.837], [4.038, 2.791, 2.849], [4.421, 8.377, 2.313], [8.296, 8.326, 8.033]]}}, "structure_relaxed_by_dft": {"cubic_cell_side_angstrom": 8.859, "positions_angstrom": {"B": [[6.782, 1.502, 7.068], [0.562, 0.465, 7.857], [6.546, 8.691, 4.108], [0.997, 2.939, 4.05], [4.922, 0.175, 3.557], [5.343, 4.403, 6.499], [4.052, 2.131, 5.601], [5.29, 1.817, 6.688], [3.114, 7.913, 2.277], [7.542, 1.828, 1.122], [4.454, 2.397, 1.563], [1.221, 4.365, 7.818], [7.471, 2.563, 8.437], [6.267, 1.994, 2.195], [5.009, 6.299, 8.695], [5.718, 1.255, 0.811], [7.789, 5.762, 6.285], [3.643, 8.091, 5.583], [4.194, 0.608, 6.432], [2.438, 8.662, 4.224], [1.178, 2.062, 2.594], [5.082, 4.864, 4.754], [0.101, 2.816, 5.892], [4.723, 2.084, 4.048], [7.342, 8.096, 2.784], [6.578, 6.492, 1.606], [3.219, 4.014, 3.008], [0.845, 6.898, 3.174], [5.006, 5.145, 1.611], [2.999, 4.394, 0.565], [0.833, 4.069, 1.544], [7.458, 0.035, 7.124], [6.987, 4.35, 7.174], [6.465, 5.361, 0.102], [0.741, 1.081, 6.002], [7.772, 4.039, 5.786], [8.38, 1.786, 7.147], [6.227, 5.822, 7.269], [7.028, 3.404, 1.439], [7.243, 3.948, 3.113], [7.566, 5.632, 4.578], [2.734, 6.098, 4.705], [3.777, 0.631, 4.791], [5.896, 0.282, 6.498], [2.881, 6.292, 7.362], [8.144, 3.169, 4.331], [6.511, 6.712, 5.796], [3.319, 8.182, 8.538], [7.879, 1.497, 3.816], [8.548, 3.55, 7.38], [1.428, 1.192, 4.191], [2.747, 1.732, 8.463], [0.192, 4.455, 3.233], [1.495, 0.323, 1.054], [5.075, 3.18, 8.742], [3.933, 4.195, 7.537]], "C": [[0.473, 6.255, 6.3], [1.314, 1.448, 0.004], [4.81, 7.852, 8.772], [5.102, 6.02, 5.915], [2.324, 7.271, 3.558], [8.53, 1.451, 2.29], [3.03, 0.525, 7.477], [1.539, 2.397, 5.415], [0.213, 5.781, 4.006], [6.768, 8.205, 5.635], [8.17, 4.438, 1.792], [6.091, 1.347, 3.628], [3.6, 2.885, 0.268], [5.804, 4.113, 0.828], [1.713, 0.118, 6.849], [3.681, 6.644, 5.97], [7.727, 5.68, 1.04], [1.317, 5.929, 7.464], [2.735, 2.81, 6.065], [2.414, 7.955, 0.931], [5.291, 8.601, 1.117], [0.287, 0.152, 1.968], [1.631, 3.658, 2.854], [6.311, 5.042, 3.737], [5.901, 2.035, 8.231], [1.203, 5.623, 5.138], [8.786, 7.83, 2.483]], "H": [[3.218, 4.182, 5.018], [5.339, 3.745, 5.352], [0.976, 6.397, 8.384], [0.068, 8.503, 4.439], [0.746, 2.269, 0.383], [3.054, 5.859, 2.028], [8.531, 6.291, 0.667], [7.269, 8.185, 0.716], [8.538, 7.351, 8.017], [5.082, 6.613, 3.068], [1.725, 7.983, 6.435], [2.164, 1.528, 2.111], [1.705, 7.125, 0.855], [0.382, 7.318, 6.054], [5.432, 7.995, 4.13], [5.411, 8.264, 7.93], [2.692, 7.387, 7.86], [7.877, 8.308, 5.784], [1.292, 4.585, 5.433]], "N": [[1.556, 4.377, 0.42], [0.069, 0.632, 4.676], [5.727, 5.919, 2.69], [3.748, 5.456, 8.306], [3.588, 4.791, 4.29], [2.615, 3.694, 7.026], [6.593, 7.962, 1.491], [3.549, 4.986, 1.834], [4.112, 2.774, 2.89], [4.416, 8.479, 2.296], [8.288, 8.327, 8.114]]}}, "run_times": ["melt and quenches on learned NEPs in LAMMPS, and an anneal on PET-MAD-S 1.6, 6 runs (111 to 116 atoms): 4,031 to 7,888 s each on 4 vCPUs (AMD EPYC, Intel Xeon).", "r²SCAN+rVV10 relaxation in VASP, 6 runs (111 to 116 atoms): 332 to 1,106 s each on 16 vCPUs (AMD EPYC, Intel Xeon).", "r²SCAN response to a field in VASP, 4 runs (111 to 116 atoms): 295 to 857 s each on 16 vCPUs (AMD EPYC, Intel Xeon).", "r²SCAN+rVV10 force constants in VASP, 4 runs (111 to 116 atoms): 283 to 882 s each on 16 vCPUs (AMD EPYC, Intel Xeon).", "r²SCAN+rVV10 elastic constants in VASP, 6 runs (111 to 116 atoms): 380 to 1,165 s each on 16 vCPUs (AMD EPYC, Intel Xeon).", "HSE06 levels in VASP, 4 runs (111 to 116 atoms): 51 to 93 s each on 16 vCPUs (AMD EPYC, Intel Xeon).", "r²SCAN optical spectrum in VASP, 4 runs (111 to 116 atoms): 205 to 366 s each on 16 vCPUs (AMD EPYC, Intel Xeon)."]}